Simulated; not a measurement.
{"formula": "NaNdMo2O8", "space_group": "I-4", "property": "refractive index and optical absorption", "method": {"name": "r²SCAN by independent particles, moved to HSE06's gap, without excitons, local fields, phonons or spin–orbit coupling", "program": "our DFT code", "known_error": "We have no test with 4f electrons held in the core, and in our tests on 54 other crystals with direct gaps over 1.2 eV, it missed the refractive index measured below the gap by 3% on average."}, "notes": ["The 4f electrons of Nd are held in the core, so every transition from or to them is missing, and the real crystal can absorb light below these onsets.", "The onsets share the error of HSE06's gap. In our tests on 35 oxides of early transition metals to which it gave over 4 eV, HSE06's gap was always wider than the measured one, mostly an edge of absorption, by 1.0 eV on average.", "The remaining notes are on the crystal's structure and ground state.", "Nd is calculated as trivalent, with its 4f electrons held in the core, so their moment and levels are left out. Its PAW file is pslibrary's, regenerated with an added f projector that was set by agreement with VASP.", "The gap in r²SCAN is usually too narrow, but the 4f levels that are left out, above all Pr's and Tb's, can really lie inside a wide gap, and make the real one narrower still."], "values": {"refractive_index_at_long_wavelengths": 2.06, "electronic_permittivity": 4.25, "refractive_index_at_589_nm": 2.11, "refractive_index_at_589_nm_by_polarisation": {"across c": 2.13, "along c": 2.07}, "birefringence_at_long_wavelengths": 0.058, "birefringence_at_589_nm": 0.063, "abbe_number": 28, "onset_of_direct_absorption_at_1_per_μm_eV": 4.95, "onset_above_band_gap_eV": 0.1, "onset_of_direct_absorption_at_10_per_μm_eV": 5.3, "direct_absorption_at_589_nm_per_μm": 0, "efficiency_of_an_ideal_solar_cell_0.5_μm_thick_by_direct_absorption_percent": 0.0}, "structure": {"cell": {"a": 5.285, "c": 11.49}, "sites": [["Na", "2a", 0, 0, 0], ["Nd", "2c", 0, 0.5, 0.25], ["Mo", "2b", 0, 0, 0.5], ["Mo", "2d", 0, 0.5, 0.75], ["O", "8g", 0.1435, 0.2381, 0.4133], ["O", "8g", 0.1518, 0.7411, 0.8319]], "relaxed_in": "r²SCAN", "starting_structure": "a calculated one from the Materials Project"}, "ground_state": {"method": "r²SCAN", "program": "our DFT code", "energy_above_hull_meV_per_atom": 0, "magnetic_order_without_4f_moments": "none"}, "notes_on_the_results": {"notes": ["Every transition is moved up by 1.07 eV, which makes the least direct gap 4.90 eV, as in HSE06. The band gap in HSE06 is 4.85 eV, and without phonons nothing is absorbed between the two.", "The transition across r²SCAN's least direct gap, at Γ, is weak: its Kane energy 2|p|²/m is 0.02 eV, as a mean over polarisations (0.04 across c and 0.00 along c). That is summed over the 2 transitions within about 0.03 eV of the lowest. The first transition at that point whose mean Kane energy is 1 eV or more lies 0.81 eV higher.", "Some polarisation reaches 1 per μm at 4.93 eV, and at 5.01 eV all of them do, a spread of 0.09 eV. By axis, it is first reached at 4.93 eV across c and 5.01 eV along c.", "Up to 12 eV, the mean ε₂, smoothed by 0.1 eV, has peaks of 6.9 at 6.0 eV and 6.8 at 9.4 eV."]}, "run_times": {"this_property": ["Our DFT code, HSE06 single point with band energies (12 atoms, 32 k-points, bands at 4 k-points): 31 s on 16 vCPUs (Intel Xeon 6975P-C).", "Our DFT code, r²SCAN single point with independent-particle optics (12 atoms, 128 k-points, 99 bands, k·p interpolation between the k-points): 60 s on 4 vCPUs (Intel Xeon).", "Our DFT code, r²SCAN single point with independent-particle optics (12 atoms, 128 k-points, 1 k-point for the optics, 36 empty bands): 29 s on 4 vCPUs (Intel Xeon).", "Together these used 14 vCPU-minutes."]}}